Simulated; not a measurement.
{"material": "amorphous La₅₄Si₄₆ oxynitride with 23% N", "family": "amorphous high-κ oxides", "design": {"base": "La", "second": "Si", "second_percent": 46, "third": null, "third_percent": 0, "fourth": null, "fourth_percent": 0, "nitrogen": 23}, "nominal_atomic_percent": {"La": 21.16, "N": 13.99, "O": 46.82, "Si": 18.03}, "method": "One cell of this glass, which learned potentials quenched from the melt and DFT then relaxed. One cell's values scatter about the glass's. Springs kept the hot anions from pairing. So fast a quench leaves more disorder than a real glass has, and the composition may really crystallise or unmix. VASP then calculated the cells in r²SCAN+rVV10 at one k-point, without spin. A cell counts as relaxed if no force is over 0.15 eV/Å. A learned potential proposes how the ions follow a strain or a field, and directions in which it slides are pinned. That can leave one cell's modulus a fifth too high. The moduli are Voigt's averages, an upper bound. Neighbours are counted within 1.32 times the cation's usual distance to its three nearest anions, and their means are over the cations. The mean bond length averages each kind of bond's median. The formation energy is from the elements' crystals and molecules, whose runs had their own cutoff and k-meshes, with no correction. The electrons' responses are plain r²SCAN's. The spectrum is of independent electrons on a finer mesh, with the empty bands raised by HSE06's shift. Tauc's line is fitted where α is 30,000 to 200,000 per cm, and no gap is given where it ends well below the cells' lowest transitions. The index is at 633 nm, from ε∞ in a finite field, with that spectrum's dispersion.", "check_against_measurements": {"summary": "Against measurements on dense films and bulk glasses of oxides and oxynitrides, this method's mean error, and its root-mean-square error in a change, were: density 1% low and 5% (45 cases); Young's modulus 18% low and 21% (29 cases); index 1% high and 3% (34 cases); dielectric constant κ 3% low and 37% (76 cases); Tauc gap 13% low and 23% (31 cases, and 1 with no value). Over amorphous materials of all sorts, they were 1% high and 2% for 50 bond lengths, and 1% high and 13% for 53 coordination numbers. No formation energy or thermal conductivity was compared.", "properties": {"density": {"bar": "met", "least_change_taken_as_resolved": "12%"}, "Young's modulus": {"bar": "missed, with an error in a change of 21% (23% among films), against a bar of 11% and 64% for predicting no change", "least_change_taken_as_resolved": "26%"}, "refractive index": {"bar": "missed, with an error in a change of 4.1% among films, against a bar of 3.5% and 19% for predicting no change", "least_change_taken_as_resolved": "7%"}, "dielectric constant κ": {"bar": "missed, with an error in a change of 37% (45% among films), against a bar of 15% and 90% for predicting no change", "least_change_taken_as_resolved": "57%"}, "Tauc gap": {"bar": "missed, with an error in a change of 23%, against a bar of 9% and 39% for predicting no change", "least_change_taken_as_resolved": "26%"}, "mean bond length": {"bar": "missed, with an error in a change of 2.7% among films, against a bar of 2% and 22% for predicting no change", "least_change_taken_as_resolved": "4%"}, "mean coordination number": {"bar": "missed, with an error in a change of 13% (15% among films), against a bar of 10% and 69% for predicting no change", "least_change_taken_as_resolved": "17%"}}}, "atoms_in_the_cell": {"La": 22, "N": 14, "O": 48, "Si": 18}, "density_g_per_cm3": 5.188, "youngs_modulus_gpa": 95.688, "mean_coordination": 5.85, "mean_bond_length_angstrom": 2.27, "formation_energy_ev_per_atom": -3.025, "bulk_modulus_gpa": 87.746, "shear_modulus_gpa": 36.294, "failures": [], "structure_from_the_learned_potential": {"cubic_cell_side_angstrom": 11.336, "positions_angstrom": {"La": [[2.514, 7.408, 4.545], [7.085, 7.613, 4.294], [7.957, 4.998, 1.518], [8.626, 8.582, 0.057], [10.521, 0.932, 7.972], [9.349, 0.94, 0.352], [10.348, 6.922, 3.16], [9.063, 8.023, 7.532], [0.787, 9.768, 1.121], [0.055, 2.888, 4.942], [2.61, 1.517, 2.736], [6.763, 2.478, 8.874], [10.914, 10.191, 4.519], [5.075, 7.805, 1.544], [1.011, 9.187, 8.14], [2.758, 5.868, 8.672], [1.831, 4.939, 0.739], [7.503, 11.152, 5.699], [8.297, 4.395, 5.875], [4.994, 2.295, 5.18], [4.758, 10.454, 7.897], [10.372, 4.155, 9.181]], "N": [[3.428, 0.199, 4.899], [3.78, 5.2, 6.297], [6.436, 9.981, 1.066], [6.445, 0.04, 9.805], [1.151, 4.464, 6.993], [2.535, 2.311, 0.334], [5.324, 2.919, 10.89], [2.377, 0.115, 7.606], [5.311, 5.244, 1.423], [7.726, 0.913, 2.216], [1.096, 2.149, 9.2], [0.811, 5.822, 10.094], [9.51, 2.891, 2.674], [11.165, 3.048, 0.215]], "O": [[9.844, 10.074, 1.259], [8.204, 0.713, 7.831], [6.546, 5.235, 10.598], [5.375, 9.662, 5.556], [10.149, 5.867, 7.021], [1.946, 9.716, 10.318], [7.459, 7.378, 9.273], [0.346, 0.476, 11.208], [10.412, 10.04, 7.065], [3.309, 8.217, 8.78], [7.604, 7.25, 1.773], [7.263, 9.732, 7.751], [10.541, 8.001, 9.474], [9.033, 10.475, 9.763], [3.226, 2.821, 7.509], [0.771, 8.377, 3.378], [8.352, 5.589, 3.833], [1.714, 9.654, 5.776], [9.934, 2.879, 6.819], [2.896, 5.778, 2.719], [3.772, 1.248, 9.447], [5.757, 0.882, 6.895], [9.249, 8.228, 5.112], [7.458, 2.36, 4.576], [1.205, 7.156, 6.861], [3.721, 5.054, 10.589], [4.476, 3.616, 3.362], [4.665, 9.572, 10.456], [8.954, 2.326, 9.763], [2.451, 2.999, 5.062], [6.571, 6.237, 6.152], [9.465, 5.926, 10.746], [0.324, 5.773, 4.79], [4.532, 0.497, 0.471], [6.084, 3.778, 6.706], [3.963, 9.116, 3.379], [5.069, 6.438, 3.698], [7.544, 9.846, 3.571], [10.729, 5.077, 1.86], [7.936, 4.812, 8.416], [0.913, 3.148, 2.69], [3.169, 7.726, 0.21], [9.45, 0.793, 4.451], [0.723, 0.761, 5.652], [5.442, 5.743, 8.38], [5.504, 0.002, 3.442], [1.026, 11.322, 2.855], [10.974, 7.605, 0.69]], "Si": [[4.432, 5.147, 2.878], [5.615, 10.769, 11.161], [10.873, 6.795, 10.593], [6.941, 5.876, 9.142], [2.632, 3.922, 6.389], [3.232, 8.767, 10.326], [2.121, 11.249, 5.934], [7.748, 10.848, 8.866], [0.332, 5.833, 6.427], [6.858, 10.85, 2.482], [5.401, 5.284, 6.779], [10.862, 3.444, 1.843], [8.52, 1.749, 3.435], [5.132, 4.549, 11.228], [1.005, 1.953, 10.915], [4.024, 1.853, 10.982], [2.51, 1.616, 8.432], [4.495, 10.335, 4.334]]}}, "structure_relaxed_by_dft": {"cubic_cell_side_angstrom": 11.315, "positions_angstrom": {"La": [[2.524, 7.404, 4.529], [7.055, 7.602, 4.277], [7.952, 4.996, 1.487], [8.618, 8.584, 0.077], [10.522, 0.916, 7.953], [9.345, 0.958, 0.377], [10.334, 6.904, 3.171], [9.023, 7.991, 7.509], [0.79, 9.731, 1.098], [0.053, 2.888, 4.932], [2.607, 1.521, 2.739], [6.733, 2.501, 8.874], [10.892, 10.183, 4.477], [5.057, 7.808, 1.499], [1.014, 9.153, 8.107], [2.768, 5.839, 8.639], [1.821, 4.949, 0.736], [7.519, 11.124, 5.707], [8.28, 4.388, 5.861], [4.997, 2.277, 5.168], [4.753, 10.434, 7.89], [10.359, 4.139, 9.153]], "N": [[3.436, 0.205, 4.892], [3.777, 5.197, 6.27], [6.447, 9.962, 1.076], [6.394, 0.037, 9.789], [1.151, 4.44, 6.986], [2.524, 2.313, 0.341], [5.321, 2.882, 10.908], [2.352, 0.113, 7.594], [5.315, 5.247, 1.427], [7.712, 0.929, 2.202], [1.094, 2.165, 9.176], [0.812, 5.815, 10.046], [9.472, 2.91, 2.649], [11.137, 3.042, 0.21]], "O": [[9.84, 10.051, 1.318], [8.198, 0.73, 7.856], [6.548, 5.175, 10.572], [5.372, 9.619, 5.552], [10.135, 5.858, 6.999], [1.952, 9.716, 10.276], [7.412, 7.389, 9.293], [0.334, 0.464, 11.156], [10.369, 10.03, 7.045], [3.297, 8.182, 8.756], [7.576, 7.24, 1.759], [7.253, 9.726, 7.745], [10.52, 7.994, 9.431], [8.997, 10.465, 9.797], [3.238, 2.811, 7.487], [0.781, 8.355, 3.35], [8.339, 5.579, 3.832], [1.733, 9.621, 5.754], [9.917, 2.863, 6.815], [2.874, 5.754, 2.71], [3.764, 1.237, 9.434], [5.764, 0.875, 6.888], [9.217, 8.218, 5.114], [7.45, 2.358, 4.587], [1.222, 7.135, 6.834], [3.721, 5.033, 10.574], [4.468, 3.612, 3.361], [4.672, 9.492, 10.485], [8.87, 2.372, 9.802], [2.442, 2.979, 5.043], [6.564, 6.253, 6.149], [9.435, 5.922, 10.721], [0.319, 5.732, 4.768], [4.486, 0.458, 0.489], [6.078, 3.776, 6.687], [3.997, 9.108, 3.346], [5.032, 6.446, 3.701], [7.546, 9.842, 3.586], [10.703, 5.086, 1.833], [7.939, 4.844, 8.378], [0.9, 3.146, 2.681], [3.111, 7.698, 0.219], [9.453, 0.812, 4.43], [0.723, 0.754, 5.619], [5.428, 5.727, 8.371], [5.516, 0.024, 3.459], [1.055, 11.282, 2.829], [10.964, 7.599, 0.67]], "Si": [[4.424, 5.145, 2.874], [5.598, 10.735, 11.156], [10.849, 6.785, 10.55], [6.93, 5.874, 9.136], [2.631, 3.912, 6.366], [3.217, 8.733, 10.303], [2.125, 11.226, 5.92], [7.722, 10.839, 8.879], [0.344, 5.809, 6.409], [6.861, 10.843, 2.488], [5.393, 5.283, 6.761], [10.831, 3.45, 1.831], [8.5, 1.765, 3.422], [5.126, 4.517, 11.226], [1.001, 1.949, 10.891], [4.01, 1.832, 10.978], [2.508, 1.613, 8.413], [4.502, 10.319, 4.331]]}}, "run_times": ["melt and quench on the learned potential PET-MAD-S 1.6 (with VASP's single points, to correct its pressure), 6 runs (97 to 102 atoms): 6,552 to 9,487 s each on 4 vCPUs (AMD EPYC).", "r²SCAN+rVV10 relaxation in VASP, 6 runs (97 to 102 atoms): 438 to 2,401 s each on 16 vCPUs (AMD EPYC, Intel Xeon).", "r²SCAN response to a field in VASP, 4 runs (97 to 102 atoms): 2,039 to 3,754 s each on 16 vCPUs (AMD EPYC).", "r²SCAN+rVV10 force constants in VASP, 4 runs (97 to 102 atoms): 909 to 1,262 s each on 16 vCPUs (AMD EPYC).", "r²SCAN+rVV10 elastic constants in VASP, 6 runs (97 to 102 atoms): 1,062 to 1,956 s each on 16 vCPUs (AMD EPYC, Intel Xeon).", "HSE06 levels in VASP, 4 runs (97 to 102 atoms): 428 to 556 s each on 16 vCPUs (AMD EPYC).", "r²SCAN optical spectrum in VASP, 4 runs (97 to 102 atoms): 970 to 1,294 s each on 16 vCPUs (AMD EPYC, Intel Xeon)."]}